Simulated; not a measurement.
{"formula": "HgSbI", "space_group": "C2/m", "property": "Mössbauer parameters", "of": {"nucleus": "121Sb"}, "method": {"name": "r²SCAN+rVV10", "program": "dft", "known_error": "In our tests its isomer shifts missed 16 measured ones by 0.5 mm/s on average, and its quadrupole couplings missed 83 measured ones of various elements, three of them Sb's, by 10% in the median."}, "notes": ["The parameters are for atoms at rest. Velocities are for the γ ray of 37.13 keV. The coupling is eQVzz, for the ground level's tabulated quadrupole moment Q of −543 mb (Stone, IAEA, INDC(NDS)-0833, 2021).", "The isomer shift is against InSb, from the density at the nucleus by a straight line that is fitted to the measured shifts of 16 sites. In our tests that line put InSb itself at +0.47 mm/s, and not at zero. How well it ranks similar crystals hasn't been tested.", "Spin–orbit coupling is left out, which can move the gradients at and beside Hg, Sb and I. In our tests it moved some heavy elements' by next to nothing, and Bi's in Bi₂Se₃ by over half."], "caution": "The crystal's structure or ground state is in some doubt; see the notes after the results.", "values": {"sites": {"Sb": {"isomer_shift_mm_per_s": -2.8, "quadrupole_coupling_mm_per_s": 6.32, "Vzz_1e21_V_per_m2": -14.4, "asymmetry": 0.62, "Vzz_axis": "along a"}}}, "structure": {"cell": {"a": 13.755, "b": 4.169, "c": 8.076, "beta": 114.31}, "sites": [["Hg", "4i", 0.1435, 0, 0.111], ["Sb", "4i", 0.1713, 0, 0.4616], ["I", "4i", 0.4027, 0, 0.1689]], "relaxed_in": "r²SCAN+rVV10", "starting_structure": "a calculated one from the Alexandria database"}, "ground_state": {"method": "r²SCAN+rVV10", "program": "dft", "energy_above_hull_meV_per_atom": 29, "magnetic_order": "none"}, "notes_on_the_results": {"notes": ["By Löwdin's projections, Sb's valence shell holds 1.85 s and 3.26 p electrons, of which the p orbital along the axis of Vzz holds 1.17 electrons, and the two across it 1.05 each on average. These counts move charge from anions to cations, so they compare only between sites with like neighbours, and to about 0.03 electron. In our tests an imbalance of under 0.2 electron followed the gradient poorly. In a few test crystals an s electron was worth about −19 mm/s of shift, and a p electron +1.", "The remaining notes are on the crystal's structure and ground state.", "At its size, the gap in r²SCAN+rVV10 is typically 20 to 40% too narrow, by our tests, and can be under half the real one."]}, "run_times": {"this_property": ["r²SCAN+rVV10 single point with electric field gradients (6 atoms, 200 k-points): 17 s on 4 vCPUs (Intel Xeon).", "r²SCAN+rVV10 single point (6 atoms, 200 k-points): 22 s on 4 vCPUs (Intel Xeon).", "Together these used 2.6 vCPU-minutes."]}}